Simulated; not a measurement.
{"title": "On α-AlF₃(01-12) with one added AlF₃ unit, one Al atom takes 2 OH in exchange for the surface's halide", "sort": "ligand exchange", "process": "A model of a step in thermal atomic layer etching. Materials and reagents are varied systematically, so this pair needn't be a known or workable etch.", "surface": "α-AlF₃(01-12) with one added AlF₃ unit. The reacting atom is the added Al. It starts with 5 F as neighbours, of which 1 F is terminal.", "notation": "Each energy is that of its equation's right side less the left, so it's negative where energy is released. What isn't in square brackets is a gas.", "series": [{"series": "On fluorides and fluorinated surfaces, a metal atom takes 2 OH in exchange for the surface's halide", "what_changes": "the surface", "here": "α-AlF₃(01-12) with one added AlF₃ unit"}, {"series": "On surfaces of AlF₃, a metal atom takes 2 OH in exchange for the surface's halide", "what_changes": "the face or the site", "here": "α-AlF₃(01-12) with one added AlF₃ unit"}, {"series": "On α-AlF₃(01-12) with one added AlF₃ unit, one Al atom takes 2 of an anionic ligand in exchange for the surface's halide", "what_changes": "the ligand", "here": "OH"}, {"series": "On α-AlF₃(01-12) with one added AlF₃ unit, one Al atom takes one OH after another", "what_changes": "their number", "here": 2}], "method": {"slab": "The slab was cut from the crystal, at r²SCAN+rVV10's lattice, as a stoichiometric and nonpolar one whose ending the learned potential PET-MAD chose. Both its sides were relaxed in r²SCAN+rVV10 before its lowest atoms were held. One formula unit was then put on top, in the lowest place that the potential found, as a model of a rough surface. For this record DFT relaxed all but the 56 held atoms of the slab's 196 (Al₄₉F₁₄₇), in a periodic cell of 13.87 by 13.87 Å at 88° (1.92 nm²) that is 32.5 Å high.", "dft": "Plane-wave PAW DFT in our DFT code, with a cutoff of 570 eV (around which the plane waves fade out), the Γ point alone, Gaussian smearing of 0.02 eV and a dipole correction. Each gas is one molecule in a box, at the same cutoff. Structures were converged on r²SCAN+rVV10's own forces, to 0.03 eV/Å unless a doubt says otherwise, by our optimiser, in which a learned potential only chooses the next point. Each energy is then a single point with a search for lower electronic states, magnetic ones included. The values in HSE06-D3(BJ), rev-vdW-DF2, RPBE and ωB97M-V are such single points on r²SCAN+rVV10's structures, and not those methods' own minima or saddles. RPBE has no dispersion term, so can put a state that dispersion binds, as it does a large adsorbed molecule, far too high.", "search": "Each changed surface was searched with the potential PET-MAD-S 1.6, learned from r²SCAN without spin, with D3(BJ) added, in 144 to 480 relaxations from random starts, short hot dynamics, ligands placed anew and hops of anions. Only forms in which every ligand is whole and bonded to the reacting atom, and no other metal atom has moved by over 1.6 Å, were counted. Those counts include a deeper search, from new starts and with more moves of anions, for the surface with 2 OH on its Al atom and 2 F fewer and the surface without its Al atom and 3 F. The vacancy was also searched without the limit on moves, which gained 0.1 eV at most. More starts were then made from these states' forms and their relatives' (with other ligands, or more or fewer, on this slab or a like one), and most were first relaxed and ranked with a second learned potential. Such a start led DFT to the given form of [the surface with 1 OH on its Al atom and 1 F fewer] and [the surface with 2 OH on its Al atom and 2 F fewer]. This record's counts and times leave out that ranking, and the starts that weren't kept. Molecules' shapes and spins were searched with the learned potential OrbMol-v2. DFT relaxed the lowest one or few of each, and its own lowest is given. A lower form may exist.", "crystal": "The bulk crystal is AlF₃ in the space group R-3c, relaxed in r²SCAN+rVV10, with a 5×5×5 mesh of k-points."}, "known_errors": ["This sort missed our check against the temperatures at which chlorosilanes and TiCl₄ begin to etch fluoride powders, which tests only an order. Over 17 cases, the energy of an atom's whole removal from one flat face in r²SCAN+rVV10 put 28 of 38 like pairs (74%) in the measured order, where the mark was 75% and chance gives 50%. Those cases rest on seven slabs, and no other ligand or sort of surface was tested.", "A search with twice the effort and another seed led DFT to a form of one of the changed surfaces over 0.1 eV lower in 11 of 46 repeated cases (by up to 1.33 eV). Those repeats were made without any deeper search. On halides, slabs with 1.5 to 2.1 times the atoms changed 12 cases' energies by 0.076 eV on average (2.1% of their mean size), and by at most 0.22. VASP, on the same structures and where it found the same total moments, changed 26 cases' energies by 0.035 eV on average (1.3% of their mean size), and by at most 0.18. A finer k-mesh changed 24 cases' energies by 0.007 eV on average (0.2% of their mean size), and by at most 0.08.", "With two or more ligands on the atom, one search alone can miss a far lower form. ", "Molecules and crystals passed our check of the changes between like cases, against measured or tabulated enthalpies, which include the vibrations that these energies lack. r²SCAN+rVV10's mean errors, with their shares of the enthalpies' mean size, were 0.17 eV (5%) for 19 sublimations of halides, 0.10 eV (9%) for 13 gaseous dimers and adducts, 0.31 eV (33%) for 9 gas reactions that each exchange two to four F for Cl (half of it from InF₃ alone) and 0.33 eV (35%) for 4 reactions that form gaseous acetylacetonates. In the first two groups its values mostly lie above the enthalpies. On r²SCAN+rVV10's structures the four shares were 4, 8, 50 and 52% in HSE06-D3(BJ); 11, 10, 39 and 46% in rev-vdW-DF2; 43, 42, 41 and 53% in RPBE; 4, 5, 35 and 24% in ωB97M-V.", "Energies are electronic ones, extrapolated to no smearing, with no zero-point, thermal or entropy terms and no spin–orbit coupling. They hold for this slab and coverage, and the slab's size wasn't varied for this case.", "These are differences between minima. No barrier was calculated, nor any decomposition of the ligands, and each gas is the one written molecule, though some would condense or form larger ones."], "values": [{"quantity": "energy to take up the last ligand from its acid", "definition": "[the surface with 1 OH on its Al atom and 1 F fewer] + H₂O → [the surface with 2 OH on its Al atom and 2 F fewer] + HF", "eV": {"r²SCAN+rVV10": 0.16, "HSE06-D3(BJ)": 0.11, "rev-vdW-DF2": 0.13, "RPBE": 0.24, "ωB97M-V": 0.12}, "agreement": "The 4 methods with dispersion agree on the sign, and span 0.05 eV, or 31% of r²SCAN+rVV10's value. RPBE, without dispersion, has the same sign as r²SCAN+rVV10."}, {"quantity": "energy for the atom to leave with its ligands", "definition": "[the surface with 2 OH on its Al atom and 2 F fewer] → [the surface without its Al atom and 3 F] + AlF(OH)₂", "eV": {"r²SCAN+rVV10": 4.31, "HSE06-D3(BJ)": 4.01, "rev-vdW-DF2": 3.68, "RPBE": 2.43, "ωB97M-V": 4.16}, "agreement": "The 4 methods with dispersion agree on the sign, and span 0.63 eV, or 15% of r²SCAN+rVV10's value. RPBE, without dispersion, has the same sign as r²SCAN+rVV10."}, {"quantity": "energy for the atom to leave as its plain halide", "definition": "[the starting surface] → [the surface without its Al atom and 3 F] + AlF₃", "eV": {"r²SCAN+rVV10": 3.51, "HSE06-D3(BJ)": 3.19, "rev-vdW-DF2": 2.85, "RPBE": 1.82, "ωB97M-V": 3.32}, "agreement": "The 4 methods with dispersion agree on the sign, and span 0.66 eV, or 19% of r²SCAN+rVV10's value. RPBE, without dispersion, has the same sign as r²SCAN+rVV10."}, {"quantity": "energy of the whole removal from this site", "definition": "[the starting surface] + 2 H₂O → [the surface without its Al atom and 3 F] + AlF(OH)₂ + 2 HF", "eV": {"r²SCAN+rVV10": 4.45, "HSE06-D3(BJ)": 4.08, "rev-vdW-DF2": 3.76, "RPBE": 2.77, "ωB97M-V": 4.22}, "agreement": "The 4 methods with dispersion agree on the sign, and span 0.69 eV, or 16% of r²SCAN+rVV10's value. RPBE, without dispersion, has the same sign as r²SCAN+rVV10."}, {"quantity": "energy of the whole removal from the bulk crystal", "definition": "[one Al atom's share of the bulk crystal] + 2 H₂O → AlF(OH)₂ + 2 HF", "eV": {"r²SCAN+rVV10": 4.37, "HSE06-D3(BJ)": 4.03, "rev-vdW-DF2": 3.74, "RPBE": 2.76, "ωB97M-V": 4.16}, "agreement": "The 4 methods with dispersion agree on the sign, and span 0.63 eV, or 14% of r²SCAN+rVV10's value. RPBE, without dispersion, has the same sign as r²SCAN+rVV10."}], "notes": ["With 1 OH, the Al atom has moved 3.4 Å from its site.", "With 2 OH, the Al atom has moved 3.5 Å from its site."], "states": {"about": "All of these are r²SCAN+rVV10's, unless a key names another method. An atom's number is its place in the cell, and a bonded neighbour is any atom within about 1.3 times the sum of the covalent radii. A slab's gap and edges are those of the whole thin slab at its k-points, surface states and underside included, so they aren't the material's own. Where a molecule has no bound empty level, its LUMO is a state of its box. The dipole is the whole cell's, and is positive where its positive end is on top. Numbers differ from state to state. Positions are those of the reacting atom, its ligands and their bonded neighbours, or of the atoms around a vacancy, with the vacuum along +z.", "each": [{"state": "the starting surface", "formula": "Al₄₉F₁₄₇", "bonded_neighbours_Å": {"Al193": "F195 1.63, F181 1.83, F196 1.84, F194 1.84, F183 1.85"}, "bonds_that_tie_it_to_the_surface_Å": {"Al193": [1.83, 1.84, 1.84, 1.85]}, "bader_charges_e": {"Al193": 2.64}, "gap_eV": {"r²SCAN+rVV10": 6.67, "HSE06-D3(BJ)": 8.11}, "band_edges_from_the_vacuum_eV": {"r²SCAN+rVV10": {"highest_filled": -9.94, "lowest_empty": -3.27}, "HSE06-D3(BJ)": {"highest_filled": -11.13, "lowest_empty": -3.02}}, "dipole_e_Å": 0.18, "positions_Å": "F181 3.50 0.83 16.38; F183 1.04 3.36 16.57; Al193 2.30 2.06 16.99; F194 1.07 0.82 16.41; F195 2.34 2.02 18.61; F196 3.59 3.25 16.41"}, {"state": "the surface with 1 OH on its Al atom and 1 F fewer", "formula": "Al₄₉HOF₁₄₆", "other_starts_relaxed_by_dft_lie_higher_by_eV": [0.1, 0.14, 0.25, 0.43], "bonded_neighbours_Å": {"Al193": "F195 1.63, F194 1.83, F183 1.89, F178 1.91, O196 1.87"}, "bonds_that_tie_it_to_the_surface_Å": {"Al193": [1.83, 1.89, 1.91]}, "ligands'_bonds_to_metal_atoms_Å": ["OH: O196–Al47 1.85, O196–Al193 1.87"], "rise_from_its_starting_place_Å": -0.06, "bader_charges_e": {"Al193": 2.63, "O196": -1.47, "sum over the ligands": -0.83}, "gap_eV": {"r²SCAN+rVV10": 6.73, "HSE06-D3(BJ)": 8.16}, "dipole_e_Å": 0.36}, {"state": "the surface with 2 OH on its Al atom and 2 F fewer", "formula": "Al₄₉H₂O₂F₁₄₅", "other_starts_relaxed_by_dft_lie_higher_by_eV": [0.07, 0.09, 0.22, 0.24], "bonded_neighbours_Å": {"Al192": "F194 1.64, F193 1.86, F183 1.92, O195 1.88, O197 1.90"}, "bonds_that_tie_it_to_the_surface_Å": {"Al192": [1.86, 1.92]}, "ligands'_bonds_to_metal_atoms_Å": ["OH: O195–Al42 1.84, O195–Al192 1.88", "OH: O197–Al35 1.82, O197–Al192 1.90"], "rise_from_its_starting_place_Å": -0.07, "bader_charges_e": {"Al192": 2.63, "O195": -1.47, "O197": -1.46, "sum over the ligands": -1.67}, "gap_eV": {"r²SCAN+rVV10": 6.71, "HSE06-D3(BJ)": 8.07}, "band_edges_from_the_vacuum_eV": {"r²SCAN+rVV10": {"highest_filled": -9.63, "lowest_empty": -2.92}, "HSE06-D3(BJ)": {"highest_filled": -10.75, "lowest_empty": -2.68}}, "dipole_e_Å": 0.58, "positions_Å": "Al35 3.84 0.35 14.83; Al42 3.71 -3.11 14.69; F183 0.82 -2.58 16.43; Al192 2.26 -1.41 16.92; F193 1.00 -0.18 16.31; F194 2.12 -1.40 18.56; O195 3.44 -2.81 16.49; H196 3.47 -3.55 17.11; O197 3.48 0.00 16.58; H198 3.76 0.50 17.34"}, {"state": "H₂O", "formula": "H₂O", "bonded_neighbours_Å": {"H1": "O2 0.96"}, "bader_charges_e": {"H1": 0.57, "O2": -1.14}}, {"state": "HF", "formula": "HF", "bonded_neighbours_Å": {"H1": "F2 0.92"}, "bader_charges_e": {"H1": 0.72, "F2": -0.72}}, {"state": "the surface without its Al atom and 3 F", "formula": "Al₄₈F₁₄₄", "bonded_neighbours_Å": {"F180": "Al35 1.66", "F192": "Al45 1.66", "Al45": "F192 1.66, F173 1.84, F169 1.84, F182 1.85, F174 1.86, F168 1.90", "Al34": "F150 1.73, F173 1.76, F149 1.76, F148 1.76, F152 1.76", "Al47": "F146 1.73, F65 1.75, F169 1.76, F145 1.76, F175 1.76", "F182": "Al16 1.76, Al45 1.85", "Al16": "F101 1.73, F102 1.75, F100 1.76, F182 1.76, F103 1.76"}, "gap_eV": {"r²SCAN+rVV10": 6.76, "HSE06-D3(BJ)": 8.2}, "dipole_e_Å": 0.0, "positions_Å": "Al16 -2.95 3.88 14.53; Al34 3.98 3.88 14.53; Al45 0.55 3.86 14.92; Al47 0.38 0.41 14.53; F180 3.59 0.81 16.50; F182 -1.21 4.09 14.41; F192 0.24 4.27 16.49"}, {"state": "AlF(OH)₂", "formula": "AlH₂O₂F", "other_starts_relaxed_by_dft_lie_higher_by_eV": [0.05], "bonded_neighbours_Å": {"Al1": "F2 1.64, O3 1.68, O5 1.68"}, "bader_charges_e": {"Al1": 2.57, "F2": -0.88, "O3": -1.44, "O5": -1.45}, "homo_lumo_gap_eV": {"r²SCAN+rVV10": 6.73, "HSE06-D3(BJ)": 7.56}, "positions_Å": "Al1 8.18 7.83 8.15; F2 8.76 7.99 6.62; O3 7.12 6.56 8.44; H4 6.74 6.39 9.30; O5 8.64 8.88 9.38; H6 9.24 9.62 9.26"}, {"state": "AlF₃", "formula": "AlF₃", "bonded_neighbours_Å": {"Al1": "F4 1.63, F3 1.63, F2 1.63"}, "bader_charges_e": {"Al1": 2.6, "F4": -0.87}}]}, "run_times": ["r²SCAN+rVV10 relaxation in our DFT code, with the learned potential PET-MAD choosing the steps, 13 runs (192 to 198 atoms): 92 to 634 s each on 16 vCPUs (AMD EPYC, AMD EPYC 9755, Intel Xeon).", "r²SCAN+rVV10 single point in our DFT code, with a search for lower electronic states, 13 runs (192 to 198 atoms): 101 to 281 s each on 16 vCPUs (AMD EPYC, AMD EPYC 9755, Intel Xeon, Intel Xeon 6975P-C).", "search for low forms with the learned potential PET-MAD and D3(BJ), 7 runs (192 to 198 atoms): 2,027 to 7,269 s each on 16 vCPUs (AMD EPYC, Intel Xeon).", "search for low forms with the learned potential PET-MAD and D3(BJ) (196 atoms): 4,768 s on 32 vCPUs (AMD EPYC).", "rev-vdW-DF2 single point in our DFT code, with a search for lower electronic states, 5 runs (192 to 198 atoms): 75 to 206 s each on 16 vCPUs (AMD EPYC, AMD EPYC 9755).", "RPBE single point in our DFT code, with a search for lower electronic states, 5 runs (192 to 198 atoms): 63 to 141 s each on 16 vCPUs (AMD EPYC, AMD EPYC 9755, Intel Xeon).", "HSE06-D3(BJ) single point in our DFT code, with a search for lower electronic states (196 atoms): 17 s on one H200.", "ωB97M-V single point in our DFT code, with a search for lower electronic states (196 atoms): 52 s on one H200.", "HSE06-D3(BJ) single point in our DFT code, with a search for lower electronic states, 2 runs (197 to 198 atoms): 20 s each on one H100.", "ωB97M-V single point in our DFT code, with a search for lower electronic states, 2 runs (197 to 198 atoms): 54 s each on one H100.", "search for a molecule's low forms with the learned potential OrbMol-v2, 4 runs (2 to 6 atoms): 8 to 21 s each on 8 vCPUs (AMD EPYC).", "r²SCAN+rVV10 relaxation of a molecule in our DFT code, with the learned potential OrbMol-v2 choosing the steps, 5 runs (2 to 6 atoms): 12 to 52 s each on 16 vCPUs (AMD EPYC, Intel Xeon).", "r²SCAN+rVV10 single point of a molecule in our DFT code, with a search for lower electronic states, 5 runs (2 to 6 atoms): 29 to 92 s each on 8 vCPUs (AMD EPYC, Intel Xeon).", "rev-vdW-DF2 single point of a molecule in our DFT code, with a search for lower electronic states, 4 runs (2 to 6 atoms): 18 to 58 s each on 8 vCPUs (AMD EPYC, Intel Xeon).", "RPBE single point of a molecule in our DFT code, with a search for lower electronic states, 4 runs (2 to 6 atoms): 9 to 33 s each on 8 vCPUs (AMD EPYC, Intel Xeon).", "HSE06-D3(BJ) single point of a molecule in our DFT code, with a search for lower electronic states, 4 runs (2 to 6 atoms): 19 to 61 s each on 8 vCPUs (AMD EPYC, Intel Xeon).", "ωB97M-V single point of a molecule in our DFT code, with a search for lower electronic states, 4 runs (2 to 6 atoms): 63 to 203 s each on 8 vCPUs (AMD EPYC, Intel Xeon).", "HSE06-D3(BJ) single point in our DFT code, with a search for lower electronic states, 2 runs (192 atoms): 418 to 428 s each on 16 vCPUs (AMD EPYC).", "ωB97M-V single point in our DFT code, with a search for lower electronic states, 2 runs (192 atoms): 1,727 to 2,219 s each on 16 vCPUs (AMD EPYC).", "r²SCAN+rVV10 single point of the bulk crystal in our DFT code, with a search for lower electronic states (8 atoms): 4 s on 16 vCPUs (AMD EPYC).", "rev-vdW-DF2 single point of the bulk crystal in our DFT code, with a search for lower electronic states (8 atoms): 4 s on 16 vCPUs (AMD EPYC).", "RPBE single point of the bulk crystal in our DFT code, with a search for lower electronic states (8 atoms): 3 s on 16 vCPUs (AMD EPYC).", "HSE06-D3(BJ) single point of the bulk crystal in our DFT code, with a search for lower electronic states (8 atoms): 42 s on 16 vCPUs (AMD EPYC).", "ωB97M-V single point of the bulk crystal in our DFT code, with a search for lower electronic states (8 atoms): 23 s on one H200."]}